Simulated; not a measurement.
{"material": "Al0.67Sc0.33N with Ca on 4.17% of the cation sites and O on 4.17% of the anion sites, stress-free", "series": ["Wurtzites with 2 Ca on cation sites and 2 O on anion sites, in a cell of 48 formula units, stress-free: the host changes", "Al0.67Sc0.33N with 2 X on cation sites and 2 O on anion sites, in a cell of 48 formula units, stress-free: the element X changes", "Al0.67Sc0.33N with n Ca on cation sites and n O on anion sites, in a cell of 48 formula units, stress-free: the number n changes"], "method": "Plane-wave PAW DFT in our DFT code, with static nuclei, in a neutral periodic cell of 48 formula units, Al30Sc16Ca2N46O2. Structures were searched with the learned potential PET-MAD, which also proposed the steps, and relaxed on r²SCAN+rVV10's forces at the k-point (¼, ¼, ¼). Values in r²SCAN, PBEsol and LDA are each relaxed again in that functional, on its own lattice, and HSE06's are single points on the r²SCAN+rVV10 structures. Energies, gaps and charges are taken on four k-points that include Γ, after a search for lower electronic states, which also tries spin in the main method, and in the others if the gap is narrow. A gap is between the last filled and the first empty level there, a defect's included. The smooth cutoff is centred at 570 eV, or 510 eV in HSE06. The cell's size and c/a are free, and it keeps its hexagonal or cubic shape. The cations are in one fixed quasi-random arrangement. Coordinations are Hoppe's effective ones, with their weighted bond lengths. PET-MAD tried each compensating vacancy or guest anion on each site in turn, separately in each stress-free phase. The layered structure is the wurtzite's own cell, relaxed with each column's mean buckling held at zero, so it needn't be a minimum. Rock salt and zinc blende have a quasi-random arrangement of their own. Two cells' levels are lined up by the mean electrostatic potential at their N atoms. There is no vibrational, surface or interface energy.", "known_errors": ["The checks against measurements give mean differences, for r²SCAN+rVV10 unless another method is named. Our marks were set beforehand. A value's is in brackets, and changes between compositions or stresses have to be within 50% of their size, with 80% going the right way.", "The lattice constant a, against AlScN and GaScN films: 0.8% off on 13 values (mark 1%); the changes are 31% off; 9 of 9 go the right way. This met our marks.", "The ratio c/a, against AlScN, AlBN, GaScN and ZnMgO films: 0.9% off on 20 values (mark 1.5%); the changes are 33% off; 12 of 12 go the right way. This met our marks.", "The HSE06 gap, against AlScN, AlBN, AlYN and ZnMgO films: 12% off on 13 values (mark 10%); the changes are 39% off; 7 of 8 go the right way. This missed our marks.", "The dopant's share past which rock salt is lower than wurtzite, against where it first appears in films: 33% off on 4 values (mark 25%). This missed our marks. It's 49% against 35 to 40% in AlScN, 37% against 58% in ZnMgO, and 19% against 30% in AlCrN.", "Other dopants weren't checked, nor the effects of vacancies or strain.", "VASP's r²SCAN+rVV10 differs by 1% on 7 energies (of 339 meV per formula unit on average).", "In undoped crystals, on 33 energies (of 350 meV per formula unit on average), the differences from the RPA are 3% for r²SCAN+rVV10, 5% for r²SCAN, 9% for PBEsol, 6% for LDA and 4% for HSE06.", "A doped cell's stress-free phases are searched twice, the second time harder. So a lower form may remain.", "Another quasi-random arrangement of the dopants changed 36 energies between phases by 5% on average, and 27 meV per formula unit at most."], "energy_over_the_wurtzite_phase_meV_per_formula_unit": {"layered hexagonal (held flat)": {"r²SCAN+rVV10": 87.8, "r²SCAN": 97.3, "PBEsol": 54.4, "LDA": 46.3, "HSE06": 87.1, "methods_agree_on_the_sign": "yes"}, "rock salt": {"r²SCAN+rVV10": 131.0, "r²SCAN": 175.3, "PBEsol": 59.4, "LDA": 36.8, "HSE06": 144.2, "methods_agree_on_the_sign": "yes"}, "zinc blende": {"r²SCAN+rVV10": 129.5, "r²SCAN": 127.0, "PBEsol": 124.0, "LDA": 130.3, "HSE06": 132.4, "methods_agree_on_the_sign": "yes"}}, "lowest_of_these": {"r²SCAN+rVV10": "wurtzite", "r²SCAN": "wurtzite", "PBEsol": "wurtzite", "LDA": "wurtzite", "HSE06": "wurtzite"}, "changes": {"from": "AlN with Sc on 33.3% of the cation sites, stress-free", "the layered hexagonal (held flat) phase's energy over the wurtzite phase's, in meV per formula unit": {"r²SCAN+rVV10": 12.2, "r²SCAN": 11.0, "PBEsol": 13.7, "LDA": 15.3, "HSE06": 13.0, "methods_agree_on_the_sign": "yes"}, "the rock salt phase's energy over the wurtzite phase's, in meV per formula unit": {"r²SCAN+rVV10": 29.1, "r²SCAN": 27.9, "PBEsol": 33.0, "LDA": 33.5, "HSE06": 35.2, "methods_agree_on_the_sign": "yes"}, "the zinc blende phase's energy over the wurtzite phase's, in meV per formula unit": {"r²SCAN+rVV10": 25.9, "r²SCAN": 24.9, "PBEsol": 25.1, "LDA": 27.1, "HSE06": 25.5, "methods_agree_on_the_sign": "yes"}, "the wurtzite phase's gap, in eV": {"r²SCAN+rVV10": -0.53, "r²SCAN": -0.54, "PBEsol": -0.44, "LDA": -0.46, "HSE06": -0.49, "methods_agree_on_the_sign": "yes"}, "the wurtzite phase's last filled and first empty levels, in eV": {"HSE06": [0.35, -0.13]}}, "phases": {"wurtzite": {"search": "PET-MAD relaxed 171 starts, of which 171 kept this phase, and r²SCAN+rVV10 refined 18.", "r²SCAN+rVV10": {"a_A": 3.303, "c_A": 4.952, "c_over_a": 1.499, "mean_u": 0.4029, "least_and_most_buckling_of_a_column_A": [0.17, 0.61], "volume_per_cation_site_A3": 23.39, "by_element": {"Al": {"coordination": 4.0, "bond_A": 1.908, "bader_charge_e": 2.49}, "Sc": {"coordination": 4.0, "bond_A": 2.079, "bader_charge_e": 1.89}, "Ca": {"coordination": 4.1, "bond_A": 2.258, "bader_charge_e": 1.45}, "N": {"coordination": 3.7, "bond_A": 1.951, "bader_charge_e": -2.28}, "O": {"coordination": 3.6, "bond_A": 2.02, "bader_charge_e": -1.48}}}, "r²SCAN": {"a_A": 3.303, "c_A": 4.977}, "PBEsol": {"a_A": 3.311, "c_A": 4.92}, "LDA": {"a_A": 3.289, "c_A": 4.856}, "gap_eV": {"r²SCAN+rVV10": 3.17, "r²SCAN": 3.21, "PBEsol": 2.75, "LDA": 2.68, "HSE06": 4.09}, "lowest_sites_found": [{"what": "O", "bonded_sites": ["Ca", "Sc", "Sc", "Sc"], "nearest_dopant_A": 2.0}, {"what": "O", "bonded_sites": ["Al", "Ca", "Sc", "Sc"], "nearest_dopant_A": 2.0}]}, "layered hexagonal (held flat)": {"r²SCAN+rVV10": {"a_A": 3.447, "c_A": 4.338, "c_over_a": 1.259, "mean_u": 0.5, "least_and_most_buckling_of_a_column_A": [0.0, 0.0], "volume_per_cation_site_A3": 22.32, "by_element": {"Al": {"coordination": 4.4, "bond_A": 1.974, "bader_charge_e": 2.51}, "Sc": {"coordination": 4.8, "bond_A": 2.11, "bader_charge_e": 1.89}, "Ca": {"coordination": 4.9, "bond_A": 2.236, "bader_charge_e": 1.42}, "N": {"coordination": 4.5, "bond_A": 2.018, "bader_charge_e": -2.29}, "O": {"coordination": 3.9, "bond_A": 2.065, "bader_charge_e": -1.55}}}, "r²SCAN": {"a_A": 3.451, "c_A": 4.346}, "PBEsol": {"a_A": 3.452, "c_A": 4.324}, "LDA": {"a_A": 3.425, "c_A": 4.281}, "gap_eV": {"r²SCAN+rVV10": 1.9, "r²SCAN": 1.92, "PBEsol": 1.5, "LDA": 1.44, "HSE06": 2.74}, "last_filled_and_first_empty_levels'_shifts_from_the_wurtzite_phase_eV": {"HSE06": [0.93, -0.43]}}, "rock salt": {"search": "PET-MAD relaxed 171 starts, of which 171 kept this phase, and r²SCAN+rVV10 refined 18.", "r²SCAN+rVV10": {"a_A": 4.25, "volume_per_cation_site_A3": 19.2, "by_element": {"Al": {"coordination": 5.7, "bond_A": 2.071, "bader_charge_e": 2.52}, "Sc": {"coordination": 5.9, "bond_A": 2.17, "bader_charge_e": 1.9}, "Ca": {"coordination": 5.9, "bond_A": 2.244, "bader_charge_e": 1.39}, "N": {"coordination": 5.7, "bond_A": 2.104, "bader_charge_e": -2.29}, "O": {"coordination": 4.8, "bond_A": 2.102, "bader_charge_e": -1.63}}}, "r²SCAN": {"a_A": 4.257}, "PBEsol": {"a_A": 4.247}, "LDA": {"a_A": 4.211}, "gap_eV": {"r²SCAN+rVV10": 1.82, "r²SCAN": 1.85, "PBEsol": 1.32, "LDA": 1.25, "HSE06": 2.61}, "last_filled_and_first_empty_levels'_shifts_from_the_wurtzite_phase_eV": {"HSE06": [0.7, -0.78]}, "lowest_sites_found": [{"what": "O", "bonded_sites": ["Al", "Al", "Al", "Ca", "Sc", "Sc"], "nearest_dopant_A": 2.1}, {"what": "O", "bonded_sites": ["Al", "Al", "Al", "Al", "Ca", "Sc"], "nearest_dopant_A": 2.1}]}, "zinc blende": {"search": "PET-MAD relaxed 171 starts, of which 171 kept this phase, and r²SCAN+rVV10 refined 18.", "r²SCAN+rVV10": {"a_A": 4.562, "volume_per_cation_site_A3": 23.74, "by_element": {"Al": {"coordination": 4.0, "bond_A": 1.912, "bader_charge_e": 2.48}, "Sc": {"coordination": 4.0, "bond_A": 2.072, "bader_charge_e": 1.87}, "Ca": {"coordination": 4.0, "bond_A": 2.232, "bader_charge_e": 1.43}, "N": {"coordination": 3.8, "bond_A": 1.956, "bader_charge_e": -2.26}, "O": {"coordination": 3.4, "bond_A": 1.985, "bader_charge_e": -1.53}}}, "r²SCAN": {"a_A": 4.569}, "PBEsol": {"a_A": 4.563}, "LDA": {"a_A": 4.525}, "gap_eV": {"r²SCAN+rVV10": 2.72, "r²SCAN": 2.74, "PBEsol": 2.31, "LDA": 2.3, "HSE06": 3.54}, "last_filled_and_first_empty_levels'_shifts_from_the_wurtzite_phase_eV": {"HSE06": [-0.03, -0.59]}, "lowest_sites_found": [{"what": "O", "bonded_sites": ["Al", "Ca", "Sc", "Sc"], "nearest_dopant_A": 2.0}, {"what": "O", "bonded_sites": ["Al", "Ca", "Sc", "Sc"], "nearest_dopant_A": 2.0}]}}, "r²SCAN+rVV10_structure_of_the_wurtzite_phase": {"cell_A": [[9.908, 0.0, 0.0], [0.0, 11.44, 0.0], [0.0, 0.0, 9.904]], "fractional_positions": {"Al": "0.0000 0.0115 0.0032; 0.1677 0.2422 0.0003; 0.0001 0.1576 0.2535; 0.9961 0.0048 0.5043; 0.1520 0.2537 0.5038; 0.9963 0.1623 0.7526; 0.1672 0.4116 0.7575; 0.1624 0.9263 0.2550; 0.9941 0.4969 0.5225; 0.0004 0.6696 0.7507; 0.1635 0.9242 0.7540; 0.3354 0.1702 0.2638; 0.5053 0.4092 0.2604; 0.5122 0.2488 0.5018; 0.3410 0.4954 0.0103; 0.5003 0.7483 0.9996; 0.5082 0.9221 0.2593; 0.5137 0.7530 0.5070; 0.5021 0.9139 0.7481; 0.8331 0.2430 0.0068; 0.6663 0.1603 0.2588; 0.6720 0.9973 0.5065; 0.8336 0.2397 0.5022; 0.6746 0.1560 0.7469; 0.6585 0.4991 0.0080; 0.8323 0.9297 0.2588; 0.6708 0.5059 0.5022; 0.8304 0.7510 0.5197; 0.6637 0.6720 0.7562; 0.8399 0.9259 0.7482", "Sc": "0.1642 0.4033 0.2373; 0.9966 0.4917 0.9731; 0.1693 0.7596 0.9887; 0.1607 0.7553 0.5058; 0.3345 0.0022 0.0051; 0.5038 0.2534 0.9973; 0.3361 0.9996 0.4843; 0.3311 0.1671 0.7315; 0.5003 0.4185 0.7402; 0.3399 0.6746 0.2427; 0.3306 0.4939 0.4851; 0.3392 0.6638 0.7450; 0.6684 0.0005 0.9935; 0.8261 0.4049 0.2412; 0.8298 0.7613 0.9750; 0.6651 0.6752 0.2430", "Ca": "0.9918 0.6707 0.2473; 0.8193 0.4027 0.7420", "N": "0.9967 0.9998 0.1965; 0.1670 0.2268 0.1938; 0.9982 0.1644 0.4433; 0.1417 0.4123 0.4456; 0.0043 0.0014 0.6942; 0.1456 0.2554 0.6949; 0.9997 0.1729 0.9471; 0.1840 0.4057 0.9583; 0.1760 0.7719 0.2000; 0.9843 0.6594 0.4819; 0.1496 0.9268 0.4437; 0.0156 0.5066 0.7212; 0.1592 0.7600 0.7216; 0.9974 0.6674 0.9509; 0.1556 0.9360 0.9440; 0.3391 0.0057 0.2278; 0.5029 0.2459 0.2121; 0.3310 0.1867 0.4601; 0.5186 0.4099 0.4523; 0.3342 0.9867 0.6979; 0.5202 0.2406 0.6936; 0.3275 0.1714 0.9416; 0.5001 0.4270 0.9511; 0.3446 0.4891 0.2100; 0.5041 0.7707 0.1891; 0.3479 0.6763 0.4609; 0.5200 0.9110 0.4485; 0.3179 0.4895 0.6923; 0.5146 0.7577 0.6966; 0.3443 0.6567 0.9638; 0.4984 0.9035 0.9385; 0.6676 0.0023 0.2062; 0.8330 0.2277 0.1992; 0.6683 0.1595 0.4484; 0.8322 0.4121 0.4670; 0.6675 0.9940 0.7006; 0.8351 0.2146 0.6857; 0.6784 0.1705 0.9378; 0.8141 0.4061 0.9819; 0.6528 0.4985 0.2006; 0.6745 0.6716 0.4514; 0.8360 0.9154 0.4528; 0.6524 0.5250 0.6875; 0.8319 0.7565 0.7177; 0.6564 0.6602 0.9532; 0.8491 0.9348 0.9364", "O": "0.9963 0.4878 0.1839; 0.8208 0.7828 0.1865"}}, "run_times": ["one phase's search with PET-MAD, and its r²SCAN+rVV10 relaxations in our DFT code, 6 runs (96 atoms): 675 to 2,044 s each on 8 vCPUs (AMD EPYC, Intel Xeon).", "one route's r²SCAN+rVV10 relaxations and elastic bands in our DFT code, with starts and steps from PET-MAD (96 atoms): 1,084 s on 8 vCPUs (Intel Xeon).", "r²SCAN+rVV10 single points in our DFT code, with a search for lower electronic states and Bader charges (96 atoms): 477 s on 8 vCPUs (AMD EPYC).", "the phases, bands and saddle relaxed again in r²SCAN, in our DFT code, with steps from PET-MAD (96 atoms): 672 s on 8 vCPUs (Intel Xeon).", "r²SCAN single points in our DFT code, with a search for lower electronic states (96 atoms): 446 s on 8 vCPUs (Intel Xeon).", "the phases, bands and saddle relaxed again in PBEsol, in our DFT code, with steps from PET-MAD (96 atoms): 1,556 s on 8 vCPUs (Intel Xeon).", "PBEsol single points in our DFT code, with a search for lower electronic states (96 atoms): 101 s on 8 vCPUs (AMD EPYC).", "the phases, bands and saddle relaxed again in LDA, in our DFT code, with steps from PET-MAD (96 atoms): 545 s on 8 vCPUs (AMD EPYC).", "LDA single points in our DFT code, with a search for lower electronic states (96 atoms): 114 s on 8 vCPUs (Intel Xeon).", "HSE06 single points in our DFT code, with a search for lower electronic states (96 atoms): 846 s on 16 vCPUs (AMD EPYC)."]}